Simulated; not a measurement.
{"formula": "Ca2(SO3)(SO4)", "space_group": "P-1", "property": "Bader charges", "method": {"name": "r²SCAN, with Bader's analysis of the density", "program": "our DFT code", "known_error": "In our tests on over 100 crystals, our DFT code's and VASP's mean charges of an element differed by 0.01 e in the median, and by about 0.3 e at most, in perchlorates, where our DFT code's match a calculation with all the electrons."}, "notes": ["Sites are numbered by element in the order of the structure's list, and are given only where an element's atoms differ by 0.05 e or more.", "A Bader charge is not an oxidation state: in a salt it's usually smaller, and in an alloy it also counts how the atoms share the space.", "Our own script averages the atoms' charges, and gives any maximum of the density on a bond between two like atoms of a non-metal or metalloid to those atoms.", "The remaining notes are on the crystal's structure and ground state.", "The gap in r²SCAN is typically 20 to 30% too narrow, by our tests."], "values": {"mean_charges_e": {"Ca": 1.68, "S": 3.35, "O": -1.44}, "charges_of_unlike_sites_e": {"S1": 2.61, "S2": 4.09}, "mean_basin_volumes_Å3": {"Ca": 12.4, "S": 7.9, "O": 14.7}}, "structure": {"cell": {"a": 5.209, "b": 6.384, "c": 9.373, "alpha": 106.23, "beta": 96.15, "gamma": 102.79}, "sites": [["Ca", "2i", 0.16, 0.283, 0.4859], ["Ca", "2i", 0.1777, 0.2733, 0.9515], ["S", "2i", 0.3313, 0.773, 0.8159], ["S", "2i", 0.3492, 0.7367, 0.3063], ["O", "2i", 0.1266, 0.8808, 0.897], ["O", "2i", 0.1614, 0.6211, 0.6618], ["O", "2i", 0.181, 0.6123, 0.1568], ["O", "2i", 0.2103, 0.9045, 0.3854], ["O", "2i", 0.3786, 0.5841, 0.3972], ["O", "2i", 0.3948, 0.6117, 0.8994], ["O", "2i", 0.3761, 0.1563, 0.7067]], "relaxed_in": "r²SCAN", "starting_structure": "a calculated one from the Alexandria database"}, "ground_state": {"method": "r²SCAN", "program": "our DFT code", "energy_above_hull_meV_per_atom": 96, "magnetic_order": "none"}, "run_times": {"this_property": ["Our DFT code, r²SCAN single point with Bader charges (22 atoms, 140 k-points): 13 s on 16 vCPUs (AMD EPYC)."]}}